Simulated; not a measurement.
{"formula": "Sr2AuP", "space_group": "R3m", "property": "relaxed structure and formation energy", "method": {"name": "r²SCAN+rVV10", "program": "our DFT code"}, "notes": ["A learned potential took the relaxation's first steps, and DFT finished it. No distortion of lower symmetry was looked for, except any that an order of spins or orbitals brings, so the crystal may be unstable against one.", "The values with spin–orbit coupling rest on a further run, with no atom moved. All the others leave it out. In our tests on six compounds, our DFT code and VASP differed by 0.01 eV per atom on average in the coupling's effect on the formation energy.", "The hull is built from a list of measured and predicted phases of these elements, in the same method. Most of those were relaxed by a learned potential and then loosely by DFT, which in a few left the potential's cell as it was.", "In our tests the cohesive energies of 22 transition metals missed by 0.4 eV per atom on average, and a compound carries its elements' errors in proportion.", "A label such as Sr1 counts that element's sites, in the structure's order.", "The formation energy is relative to fcc Sr (ferromagnetic in r²SCAN+rVV10, unlike the real metal; the moments lower that metal by about 8 meV per Sr atom), fcc Au and black P (measured enthalpies usually start from red P or else from white P, which lies higher)."], "caution": "Some of these results are doubtful; see the notes after them.", "values": {"formation_energy_eV_per_atom": -0.967, "energy_above_hull_meV_per_atom": 128, "cohesive_energy_eV_per_atom": 3.78, "band_gap_eV": 0.51, "gap_is_direct": false, "least_direct_gap_eV": 0.62, "density_g_per_cm3": 5.37, "volume_Å3_per_atom": 31.19, "magnetic_order": "none", "formation_energy_with_spin_orbit_eV_per_atom": -0.939, "band_gap_with_spin_orbit_eV": 0.45, "least_direct_gap_with_spin_orbit_eV": 0.58, "dimensions_of_bonding": 3, "is_polar": true, "nearest_neighbours_Å": {"Sr–P": 2.98, "Sr–Au": 3.31}, "neighbours": {"Sr1": "3 P at 3.00 Å and 3 Au at 3.33 Å", "Sr2": "3 P at 2.98 Å and 3 Au at 3.31 Å", "Au": "6 Sr (3 at 3.31 and 3 at 3.33 Å)", "P": "6 Sr (3 at 2.98 and 3 at 3.00 Å) [PSr₆ octahedron, angles 85 to 96°]"}, "lowest_mixture_of_other_formulas": [{"formula": "Sr8AuP5", "space_group": "I-4", "share_of_atoms": 0.7, "formation_energy_eV_per_atom": -1.241, "structure_is_from": "Alexandria"}, {"formula": "SrAu2", "space_group": "Imma", "share_of_atoms": 0.3, "formation_energy_eV_per_atom": -0.754, "structure_is_from": "the Materials Project"}], "energy_above_that_mixture_meV_per_atom": 128}, "structure": {"cell": {"a": 4.412, "c": 22.196}, "sites": [["Sr", "3a", 0, 0, 0], ["Sr", "3a", 0, 0, 0.1923], ["Au", "3a", 0, 0, 0.4302], ["P", "3a", 0, 0, 0.5953]], "relaxed_in": "r²SCAN+rVV10", "before_relaxation": {"source": "a calculated one from the Alexandria database", "space_group": "R3m", "cell": {"a": 4.442, "c": 22.713}, "sites": [["Sr", "3a", 0, 0, 0], ["Sr", "3a", 0, 0, 0.1945], ["Au", "3a", 0, 0, 0.431], ["P", "3a", 0, 0, 0.5964]]}}, "notes_on_the_results": {"notes": ["With a gap as narrow as this crystal's, r²SCAN+rVV10 can put the wrong valley lowest, as it does in Ge.", "Through its 3 P, each Sr shares edges with 3 Sr, and corners with 9 Sr (Sr–P–Sr 95 to 179°). That count leaves out Au.", "Another structure of this formula, one from Alexandria in space group P2_1/m, lies 91 meV per atom below the crystal. That structure has a formation energy of −1.058 eV per atom and 27.5 Å³ per atom, and is listed with 8 atoms in its primitive cell. On its own mesh of k-points, that structure's gap is 1.1 eV in r²SCAN+rVV10.", "No moments survive from a start with parallel spins.", "The band gap is indirect, from Γ to the zone-boundary point k = (0, 0.5, 1). The least direct gap lies at the zone-boundary point k = (0, 0.5, 1). Here k is in the reciprocal axes of the conventional cell.", "At its size, the gap in r²SCAN+rVV10 is typically 20 to 40% too narrow, by our tests, and can be under half the real one."], "on_the_method": {"known_error": "On compounds with a large volume per atom in our tests, it missed measured formation enthalpies by 0.06 eV per atom and volumes by 1.7% on average. Its competing phases and elements may have used any of our builds. Put on one zero, their energies agreed within 0.13 meV per atom in nine of ten, but about one magnetic run in fifty ended in another state."}}, "run_times": {"relaxation_and_ground_state": ["The learned potential PET-MAD, first guess at the structure, which DFT may not use (4 atoms): 8 s on 4 vCPUs (AMD EPYC).", "Our DFT code, r²SCAN+rVV10 single point, 4 runs (4 atoms): from 3 s (108 k-points) to 9 s (75 k-points, spin-polarised) on 4 vCPUs, summing to 22 s.", "Our DFT code, r²SCAN+rVV10 relaxation (4 atoms, 196 k-points, 5 steps): 7 s on 4 vCPUs (AMD EPYC).", "Our DFT code, r²SCAN+rVV10 single point with band energies, 2 runs (4 atoms, 196 k-points): 4 s (bands at 8 k-points) and 7 s (bands at 99 k-points) on 4 vCPUs (AMD EPYC).", "Our DFT code, r²SCAN+rVV10+SOC single point with band energies (4 atoms, 108 k-points, bands at 10 k-points): 6 s on 4 vCPUs (AMD EPYC).", "Together these used 3.6 vCPU-minutes."]}}